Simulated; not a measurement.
{"material": "amorphous Ta₅₄Hf₃₈Al₈ oxide", "family": "amorphous high-κ oxides", "design": {"base": "Ta", "second": "Al", "second_percent": 8, "third": "Hf", "third_percent": 38, "fourth": null, "fourth_percent": 0, "nitrogen": 0}, "nominal_atomic_percent": {"Al": 2.48, "Hf": 11.76, "O": 69.04, "Ta": 16.72}, "method": "One cell of this glass, which learned potentials quenched from the melt and DFT then relaxed. One cell's values scatter about the glass's. Springs kept the hot anions from pairing. So fast a quench leaves more disorder than a real glass has, and the composition may really crystallise or unmix. VASP then calculated the cells in r²SCAN+rVV10 at one k-point, without spin. A cell counts as relaxed if no force is over 0.15 eV/Å. A learned potential proposes how the ions follow a strain or a field, and directions in which it slides are pinned. That can leave one cell's modulus a fifth too high. The moduli are Voigt's averages, an upper bound. Neighbours are counted within 1.32 times the cation's usual distance to its three nearest anions, and their means are over the cations. The mean bond length averages each kind of bond's median. The formation energy is from the elements' crystals and molecules, whose runs had their own cutoff and k-meshes, with no correction. The electrons' responses are plain r²SCAN's. The spectrum is of independent electrons on a finer mesh, with the empty bands raised by HSE06's shift. Tauc's line is fitted where α is 30,000 to 200,000 per cm, and no gap is given where it ends well below the cells' lowest transitions. The index is at 633 nm, from ε∞ in a finite field, with that spectrum's dispersion.", "check_against_measurements": {"summary": "Against measurements on dense films and bulk glasses of oxides and oxynitrides, this method's mean error, and its root-mean-square error in a change, were: density 1% low and 5% (45 cases); Young's modulus 18% low and 21% (29 cases); index 1% high and 3% (34 cases); dielectric constant κ 3% low and 37% (76 cases); Tauc gap 13% low and 23% (31 cases, and 1 with no value). Over amorphous materials of all sorts, they were 1% high and 2% for 50 bond lengths, and 1% high and 13% for 53 coordination numbers. No formation energy or thermal conductivity was compared.", "properties": {"density": {"bar": "met", "least_change_taken_as_resolved": "12%"}, "Young's modulus": {"bar": "missed, with an error in a change of 21% (23% among films), against a bar of 11% and 64% for predicting no change", "least_change_taken_as_resolved": "26%"}, "refractive index": {"bar": "missed, with an error in a change of 4.1% among films, against a bar of 3.5% and 19% for predicting no change", "least_change_taken_as_resolved": "7%"}, "dielectric constant κ": {"bar": "missed, with an error in a change of 37% (45% among films), against a bar of 15% and 90% for predicting no change", "least_change_taken_as_resolved": "57%"}, "Tauc gap": {"bar": "missed, with an error in a change of 23%, against a bar of 9% and 39% for predicting no change", "least_change_taken_as_resolved": "26%"}, "mean bond length": {"bar": "missed, with an error in a change of 2.7% among films, against a bar of 2% and 22% for predicting no change", "least_change_taken_as_resolved": "4%"}, "mean coordination number": {"bar": "missed, with an error in a change of 13% (15% among films), against a bar of 10% and 69% for predicting no change", "least_change_taken_as_resolved": "17%"}}}, "atoms_in_the_cell": {"Al": 3, "Hf": 11, "O": 69, "Ta": 17}, "density_g_per_cm3": 8.069, "youngs_modulus_gpa": 110.139, "mean_coordination": 5.806, "mean_bond_length_angstrom": 2.01, "formation_energy_ev_per_atom": -3.266, "static_dielectric_constant": 18.476, "refractive_index": 2.086, "tauc_gap_ev": 4.844, "bulk_modulus_gpa": 76.562, "shear_modulus_gpa": 43.698, "electronic_dielectric_constant": 4.196, "hse06_gap_between_levels_at_gamma_ev": 4.724, "failures": [], "structure_from_the_learned_potential": {"cubic_cell_side_angstrom": 10.944, "positions_angstrom": {"Al": [[8.112, 4.258, 0.126], [2.352, 0.25, 2.957], [1.998, 6.517, 4.57]], "Hf": [[2.768, 4.259, 6.431], [7.47, 8.39, 7.091], [7.217, 5.681, 5.236], [10.878, 2.37, 1.296], [7.063, 7.246, 1.952], [10.905, 4.255, 4.675], [7.869, 2.922, 3.411], [0.459, 2.218, 7.445], [5.134, 7.076, 10.03], [9.717, 7.782, 3.949], [2.956, 3.32, 10.095]], "O": [[7.485, 10.221, 8.154], [5.933, 5.856, 0.748], [10.745, 2.048, 5.189], [2.41, 2.261, 6.465], [5.237, 8.127, 2.752], [0.517, 4.088, 6.616], [5.633, 3.356, 3.548], [6.572, 7.894, 8.731], [1.76, 6.822, 2.698], [9.113, 7.135, 2.121], [3.463, 7.515, 8.858], [4.757, 4.136, 6.526], [7.422, 3.947, 1.718], [5.128, 9.74, 9.907], [7.152, 1.903, 7.71], [3.701, 5.331, 2.392], [7.628, 8.669, 3.476], [6.706, 9.881, 5.879], [8.5, 7.14, 5.437], [10.595, 9.489, 4.471], [8.703, 5.835, 10.703], [3.612, 0.058, 7.984], [8.713, 0.153, 10.339], [0.768, 0.93, 2.619], [1.063, 0.238, 7.097], [3.916, 9.692, 5.681], [0.359, 6.829, 9.343], [2.658, 5.196, 10.913], [9.484, 0.067, 6.676], [7.255, 4.81, 7.015], [8.588, 0.232, 4.402], [5.682, 10.451, 3.709], [4.591, 2.571, 8.841], [0.037, 9.883, 9.306], [5.982, 7.386, 5.797], [2.55, 4.887, 8.372], [3.673, 1.368, 2.875], [6.463, 0.858, 10.01], [2.755, 9.646, 2.304], [0.223, 8.526, 0.772], [7.041, 1.938, 5.138], [9.262, 2.861, 0.05], [3.339, 1.196, 10.674], [1.243, 8.381, 7.25], [6.524, 5.835, 3.355], [8.937, 8.638, 10.472], [1.772, 0.101, 4.642], [2.363, 6.343, 6.347], [3.484, 7.605, 4.32], [7.226, 3.538, 9.702], [5.305, 5.288, 9.052], [7.028, 10.155, 1.063], [9.403, 8.39, 7.474], [0.106, 6.39, 4.6], [1.774, 3.13, 0.906], [6.564, 8.049, 0.18], [4.621, 3.378, 0.645], [2.081, 4.681, 4.529], [9.541, 2.026, 2.863], [0.254, 0.748, 0.203], [6.83, 1.334, 2.578], [8.779, 4.411, 4.538], [0.362, 3.974, 2.705], [9.473, 10.383, 2.087], [4.493, 1.259, 5.545], [9.638, 2.1, 8.379], [0.254, 5.735, 0.856], [1.429, 2.591, 9.075], [3.756, 7.606, 0.514]], "Ta": [[7.695, 0.54, 6.363], [5.226, 1.453, 3.857], [5.92, 3.898, 8.03], [8.191, 1.833, 9.489], [1.966, 6.761, 8.208], [7.077, 9.688, 10.07], [10.26, 10.095, 0.211], [3.338, 7.905, 2.253], [7.622, 10.474, 2.745], [10.179, 7.016, 10.876], [5.141, 8.737, 4.697], [10.54, 0.496, 4.109], [5.306, 4.455, 1.897], [10.827, 9.607, 7.533], [1.831, 5.008, 1.624], [2.898, 0.366, 6.254], [4.563, 0.631, 9.506]]}}, "structure_relaxed_by_dft": {"cubic_cell_side_angstrom": 10.86, "positions_angstrom": {"Al": [[8.018, 4.255, 0.143], [2.382, 0.349, 2.922], [1.961, 6.484, 4.513]], "Hf": [[2.867, 4.218, 6.285], [7.36, 8.192, 7.002], [6.841, 5.438, 5.277], [10.814, 2.357, 1.26], [7.036, 7.178, 1.95], [10.772, 4.252, 4.674], [7.872, 2.9, 3.392], [0.455, 2.218, 7.375], [5.084, 7.052, 9.977], [9.521, 7.702, 4.087], [2.963, 3.318, 9.993]], "O": [[7.38, 10.08, 8.046], [5.889, 5.812, 0.723], [10.639, 2.052, 5.112], [2.429, 2.25, 6.37], [5.17, 8.113, 2.684], [0.586, 4.079, 6.557], [5.664, 3.405, 3.606], [6.587, 7.763, 8.726], [1.682, 6.792, 2.656], [9.064, 7.097, 2.219], [3.45, 7.448, 8.759], [4.939, 4.303, 6.305], [7.383, 3.964, 1.744], [5.078, 9.618, 9.822], [7.097, 1.884, 7.658], [3.659, 5.312, 2.357], [7.478, 8.617, 3.492], [6.63, 9.7, 5.81], [8.223, 6.918, 5.398], [10.474, 9.408, 4.665], [8.556, 5.844, 10.649], [3.537, 10.845, 7.94], [8.704, 0.15, 10.186], [0.797, 0.962, 2.563], [1.064, 0.242, 7.013], [3.884, 9.639, 5.527], [0.327, 6.685, 9.201], [2.574, 5.179, 10.801], [9.404, 0.214, 6.769], [7.332, 4.803, 7.135], [8.532, 0.204, 4.425], [5.66, 10.426, 3.67], [4.545, 2.532, 8.685], [10.848, 9.752, 9.16], [5.799, 7.242, 5.798], [2.635, 4.781, 8.236], [3.651, 1.514, 2.97], [6.427, 0.833, 9.921], [2.746, 9.68, 2.235], [0.299, 8.413, 0.684], [7.015, 1.937, 5.11], [9.164, 2.858, 0.072], [3.335, 1.182, 10.632], [1.279, 8.282, 7.161], [6.389, 5.838, 3.339], [8.865, 8.562, 10.406], [1.737, 0.11, 4.576], [2.395, 6.262, 6.258], [3.44, 7.539, 4.241], [7.118, 3.514, 9.67], [5.211, 5.236, 9.011], [7.071, 10.122, 1.033], [9.316, 8.336, 7.206], [0.082, 6.362, 4.638], [1.804, 3.094, 0.925], [6.481, 8.032, 0.241], [4.614, 3.366, 0.622], [2.068, 4.646, 4.422], [9.456, 1.91, 2.78], [0.281, 0.733, 0.158], [6.773, 1.359, 2.551], [8.649, 4.359, 4.572], [0.294, 3.93, 2.697], [9.487, 10.227, 2.133], [4.561, 1.243, 5.632], [9.564, 2.31, 8.326], [0.186, 5.61, 0.83], [1.431, 2.549, 9.011], [3.675, 7.555, 0.498]], "Ta": [[7.619, 0.49, 6.345], [5.241, 1.486, 3.913], [5.928, 3.888, 8.01], [8.164, 1.844, 9.419], [1.974, 6.656, 8.109], [7.051, 9.599, 9.978], [10.226, 9.991, 0.186], [3.249, 7.911, 2.221], [7.588, 10.436, 2.739], [10.118, 6.928, 10.752], [5.159, 8.649, 4.61], [10.506, 0.465, 4.061], [5.276, 4.441, 1.908], [10.764, 9.515, 7.362], [1.795, 4.958, 1.638], [2.904, 0.339, 6.201], [4.526, 0.597, 9.436]]}}, "run_times": ["melt and quench on the learned potential PET-MAD-S 1.6 (with VASP's single points, to correct its pressure), 6 runs (97 to 103 atoms): 3,102 to 7,349 s each on 4 vCPUs (AMD EPYC, Intel Xeon).", "r²SCAN+rVV10 relaxation in VASP, 6 runs (97 to 103 atoms): 661 to 1,888 s each on 16 vCPUs (AMD EPYC, Intel Xeon).", "r²SCAN response to a field in VASP, 4 runs (97 to 103 atoms): 1,210 to 3,413 s each on 16 vCPUs (AMD EPYC, Intel Xeon).", "r²SCAN+rVV10 force constants in VASP, 4 runs (97 to 103 atoms): 514 to 1,191 s each on 16 vCPUs (AMD EPYC, Intel Xeon).", "r²SCAN+rVV10 elastic constants in VASP, 5 runs (97 to 103 atoms): 893 to 1,641 s each on 16 vCPUs (AMD EPYC, Intel Xeon).", "HSE06 levels in VASP, 4 runs (97 to 103 atoms): 217 to 284 s each on 16 vCPUs (AMD EPYC, Intel Xeon).", "r²SCAN optical spectrum in VASP, 4 runs (97 to 103 atoms): 466 to 1,206 s each on 16 vCPUs (AMD EPYC, Intel Xeon).", "r²SCAN+rVV10 elastic constants in VASP, with no result: 1,254 s on 16 vCPUs (AMD EPYC)."]}